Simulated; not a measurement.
{"film": "amorphous In–Ga–Zn oxide (In:Ga:Zn = 5:1:3)", "defect": "two H in an oxygen vacancy", "method": "Plane-wave PAW DFT in VASP 6.6.1, with the potentials In_d, Ga_d_GW, Zn, O and H, at 450 eV, in a periodic amorphous cell of about 72 metal atoms, made self-consistent at the one k-point (¼, ¼, ¼). Each run begins with a rough one in PBEsol, which in a charged cell gives a BRMIX warning, as it starts from neutral atoms. Every run is a single point at a structure that r²SCAN relaxed in our DFT code, in a cell that a learned potential had quenched. A defect's structure is a minimum from a search about one site. It needn't be the lowest there, nor its charge the stable one. The cell has one defect for about 100 O, and a uniform background cancels any charge. Its O are matched to the perfect film's by the least movement, which also names any vacant site, and a distance from the defect is from the nearest of that site and its H. r²SCAN and LAK are meta-GGAs, and HSE06 is a screened hybrid. A shift is a core electron's binding energy, as XPS sees it, less its element's mean in the perfect cell. An initial-state shift has no hole, and is that of the depth of r²SCAN's 1s level, for the metals too. A shift with the hole comes from the cost in total energy of taking an electron from one atom's O 1s, In 3d, Ga 2p or Zn 2p shell and out of the cell, while the valence electrons relax, without spin, and the atoms and the other core electrons are held. That cost less the 1s level's depth is set against its mean over eight O, or two atoms of that metal, drawn at random from the perfect cell, and the difference is added to the initial-state shift. A defect's cell is aligned with the perfect one on the levels of the half of the atoms that lie furthest from the defect. The atoms described are any hydroxyl's O, the nearest metal to any H on metal and, where electrons are trapped, the nearby metal or pair of metals whose spheres gain most s electrons in r²SCAN. Beside an H, those must also match the metals that hold the electrons in our DFT code. If that leaves no O or no metal, the most changed one is added, which is that within 4 Å whose 1s level the defect moves most, up or down. In, Ga and Zn count as bonded to O within 2.65, 2.35 and 2.5 Å, and to H within 2.45, 2.2 and 2.25, and H to O within 1.3.", "film's_making": "The film is modelled by 6 cubic, periodic and stoichiometric cells of 168 atoms, with no surface and no hydrogen of their own. A learned potential cooled each from a melt, at 10 K/ps from 1,900 to 700 K, at no pressure. 2 more of this film's cells were dropped for beginning to crystallise. r²SCAN relaxed the cells to zero pressure, though a cube keeps a shear stress of about 1 GPa, and aged them: it put a vacancy (neutral, and +2) or a proton at each O, or a hydride beside each metal atom, relaxed, undid that and relaxed again, and kept any form that was over 0.04 eV lower with no O–O or metal–metal bond. A wider search can still find lower ones. A sputtered or ALD film isn't made so, and its structure may differ.", "known_errors": "An initial-state shift can have the wrong sign beside a defect: in our first 450 or so defects, r²SCAN's hole added 0.4 to 1.0 eV at a hydroxyl, and took 0.3 to 1.0 eV from a metal with trapped electrons, 0.2 ± 0.1 from a hydride's metal and 0.1 ± 0.2 from an O beside a vacancy. Beside a charged defect that was alone, with no free carriers, the shifts would be roughly 0.2 eV higher for each positive charge and lower for each negative one, which can be 100% of them, and that isn't added. The few drawn atoms leave the zero of the shifts with a hole unsure by about 0.04 eV, or 8% of a shift of 0.5 eV. In five defects' cells, a cutoff of 600 eV or four k-points moved r²SCAN's shifts by at most 0.01 eV, or 2% of their mean size. Between gases, such shifts were within about 5% of those of PySCF with all electrons, though each metal had only two or three gases. No larger cell was tried, and no second code has repeated a film.", "lab_check": "Against hydroxyls' measured O 1s shifts in eight crystalline hydroxides and oxyhydroxides, r²SCAN's were 14% (0.16 eV) off on average, mostly too small, which passes our bar of 25%. LAK's and HSE06's were 12% off. In amorphous InGaZnO₄, ZnGa₂O₄ and ZnAl₂O₄, seven separations of O 1s from a metal's line, less the same in that metal's own oxide, were 92% (0.23 eV) off in r²SCAN, which misses that bar, though the sources themselves scatter by 0.1 to 0.3 eV. The shifts of metal–metal bonds in GaSe and InSe had the right sign and were 33% too small, but are too few for a test. No shift at a vacancy or a hydride was checked.", "series": "XPS shifts: pairs of H in oxygen vacancies in amorphous In–Ga–Zn oxide (In:Ga:Zn = 5:1:3)", "cell": {"name": "cell 5, site 83", "atoms_with_no_defect": "In40 Ga8 Zn24 O96", "side_Å": 12.97, "film's_density_g/cm³": 6.31}, "charge": "+2", "hydrogen_is": "one H on metal and a hydroxyl", "metals_about_the_vacant_site_in_the_perfect_film": "In2GaZn", "atoms_within_4_Å_of_the_defect_or_described_below,_by_their_numbers_in_this_cell,_xyz_in_Å": "the vacant site: 0.23 -0.36 0.83; H 167: 0.00 0.00 0.00; H 168: 0.70 -0.76 -2.66; O 121: 1.47 -0.15 -2.54; In 30: 1.55 0.78 -0.47; O 131: -0.30 -2.18 -3.41; In 17: -1.88 0.56 0.70; Zn 48: 0.73 0.68 2.74; O 160: -1.52 -1.14 2.02; Zn 69: 2.75 -1.74 -2.80; Ga 47: -0.23 -2.46 1.71; Zn 53: -1.72 -1.30 -2.58; Zn 51: 0.34 -1.41 -5.08; Zn 57: 1.19 1.49 -3.80; O 150: -0.87 1.78 2.08; O 157: 1.65 1.94 1.46; O 74: -2.62 -0.34 -1.05; O 72: 2.03 -2.50 -4.58; O 136: -0.64 -3.06 0.05; O 95: 1.64 -2.88 1.41; O 101: 0.12 0.51 -5.26; O 126: 2.05 -0.70 3.15; O 98: 3.19 -0.07 0.32; O 111: 2.00 -3.39 -1.82; O 138: -1.71 2.38 -0.87; In 10: 3.30 -1.62 1.62; O 112: 1.71 2.55 -1.52; In 14: 0.70 -4.07 -3.64; O 122: -2.57 0.18 -3.63; Zn 65: 0.19 3.32 1.57; Zn 63: 1.10 -3.94 -0.24; O 75: 4.38 -1.55 -1.84; O 139: -0.39 2.76 -3.82; Zn 60: -2.94 1.32 -2.13; In 2: -0.14 3.51 -1.69; O 99: 0.01 0.81 4.59; O 158: -0.14 -3.50 3.24", "about_this_form": ["The perfect film here is a lower form of the cell, to which the search for this defect led, though the drawn atoms are the first form's."], "atoms": [{"line": "O 1s of atom 121", "is": "a hydroxyl's O", "neighbours_(and_how_many_O_each_metal_has)": "Zn at 2.06 Å (4 O), Zn at 2.09 Å (4 O), In at 2.27 Å (4 O); H at 0.987 Å", "from_the_defect_Å": 0.99, "in_the_perfect_film": "Zn at 1.94 Å (4 O), Zn at 1.97 Å (4 O), In at 2.11 Å (5 O)", "moved_from_there_Å": 0.25, "initial-state_shift_in_r²SCAN_eV": 1.02, "of_which_the_change_from_the_perfect_film_eV": 1.35, "shift_with_the_hole_eV": {"r²SCAN": 1.61, "LAK": 1.75, "HSE06": 1.62}}, {"line": "In 3d of atom 30", "is": "the nearest metal to an H on metal", "neighbours": "O at 2.02, 2.07, 2.26 and 2.27 Å; H at 1.79 Å; nearest metal Zn at 3.31 Å", "from_the_defect_Å": 1.79, "in_the_perfect_film": "O at 2.04, 2.11, 2.11, 2.14 and 2.33 Å; nearest metal Zn at 3.16 Å", "moved_from_there_Å": 0.08, "initial-state_shift_in_r²SCAN_eV": 0.26, "of_which_the_change_from_the_perfect_film_eV": 0.51, "shift_with_the_hole_eV": {"r²SCAN": 0.17, "LAK": 0.13, "HSE06": 0.2}}], "other_atoms_within_4_Å": {"columns": "the atom (and its neighbours), its distance from the defect in Å, its initial-state shift in r²SCAN, and the change in that from the perfect film, in eV", "rows": ["O 131 (InZn2) 1.89 -0.30 0.13", "In 17 (5 O and 1 H, was 6 O) 2.08 0.03 0.36", "Zn 48 (4 O, was 5 O) 2.23 0.67 0.66", "O 160 (In2Ga) 2.25 0.47 0.63", "Zn 69 (4 O) 2.27 0.07 0.26", "Ga 47 (4 O, was 5 O) 2.32 0.34 0.42", "Zn 53 (4 O) 2.48 0.17 -0.01", "Zn 51 (4 O) 2.53 -0.02 0.10", "Zn 57 (4 O) 2.57 0.02 0.28", "O 150 (In2Zn2) 2.71 0.07 0.50", "O 157 (InGaZn2) 2.78 0.21 0.28", "O 74 (In2Zn2) 2.84 0.02 0.06", "O 72 (In2Zn2) 2.91 0.18 0.11", "O 136 (GaZn2) 2.95 -0.19 0.28", "O 95 (In2GaZn) 2.95 0.39 0.34", "O 101 (InZn3) 2.95 -0.14 0.02", "O 126 (InZn3) 2.96 0.54 0.39", "O 98 (In2Zn) 3.02 -0.27 0.18", "O 111 (In2Zn2) 3.05 0.06 -0.01", "O 138 (In3Zn) 3.05 0.30 0.07", "In 10 (5 O) 3.41 0.09 0.15", "O 112 (In3) 3.43 0.22 0.33", "In 14 (6 O) 3.45 0.23 0.20", "O 122 (In2Zn2) 3.54 -0.01 0.06", "Zn 65 (4 O) 3.67 0.21 0.27", "Zn 63 (4 O) 3.84 -0.04 0.19", "O 75 (InZn2) 3.85 -0.76 -0.03", "O 139 (In3Zn) 3.86 0.12 0.12", "Zn 60 (4 O) 3.87 0.38 0.04", "In 2 (5 O) 3.90 0.33 0.10", "O 99 (In2Zn2) 3.94 0.28 0.03", "O 158 (In2GaZn) 3.97 0.27 0.23"]}, "initial-state_shifts_in_r²SCAN_of_the_cell's_94_O_other_than_a_hydroxyl's": {"mean_change_from_the_perfect_film_of_the_19_within_4_Å_eV": 0.2, "greatest_eV": {"here": 0.88, "at_the_same_sites_in_the_perfect_film": 0.85}, "number_over_+0.8_eV": {"here": 2, "at_the_same_sites_in_the_perfect_film": 1}}, "rough_addition_to_the_shifts_beside_the_defect_if_it_were_alone,_with_no_background_or_free_carriers,_as_a_point_charge_in_the_film's_calculated_static_permittivity_eV": 0.36, "mean_seconds_for_one_hole_on_16_vCPUs,_with_the_last_two_starting_from_r²SCAN's_orbitals": {"the start in PBEsol": 203, "r²SCAN": 368, "LAK": 524, "HSE06": 3156}, "run_times": ["r²SCAN ground state, with core levels and field gradients, in VASP, 2 runs (168 to 169 atoms): 660 to 837 s each on 16 vCPUs (AMD EPYC, Intel Xeon).", "single points with a core hole in r²SCAN, then LAK, then HSE06, in VASP, 2 runs (169 atoms): 3,668 to 4,841 s each on 16 vCPUs (AMD EPYC).", "LAK ground state, with core levels and field gradients, in VASP (169 atoms): 920 s on 16 vCPUs (Intel Xeon).", "HSE06 ground state, with core levels and field gradients, in VASP (169 atoms): 4,026 s on 16 vCPUs (AMD EPYC)."]}